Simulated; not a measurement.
{"formula": "Fe2IrPd", "space_group": "Pmmm", "property": "relaxed structure and formation energy", "method": {"name": "r²SCAN", "program": "dft", "known_error": "On magnetic metals in our tests, it missed measured formation enthalpies by 0.08 eV per atom and volumes by 2% on average. Its competing phases and elements may have used any of our builds. Put on one zero, their energies agreed within 0.13 meV per atom in nine of ten, but about one magnetic run in fifty ended in another state."}, "notes": ["A learned potential took the relaxation's first steps, and DFT finished it. No distortion of lower symmetry was looked for, except any that an order of spins or orbitals brings, so the crystal may be unstable against one.", "The values with spin–orbit coupling rest on a further run, with no atom moved and the spins started along c. All the others leave it out.", "The hull is built from a list of measured and predicted phases of these elements, in the same method. Most of those were relaxed by a learned potential and then loosely by DFT, which in a few left the potential's cell as it was.", "In our tests the cohesive energies of 22 transition metals missed by 0.4 eV per atom on average, and a compound carries its elements' errors in proportion.", "The states at the Fermi level are averaged over about 0.1 eV.", "The formation energy is relative to ferromagnetic bcc Fe, fcc Ir and fcc Pd (ferromagnetic in r²SCAN, unlike the real metal; the moments lower that metal by about 10 meV per Pd atom).", "Our list of phases has no other structure of this formula, so none was compared.", "r²SCAN puts the magnetic metals Cr, Fe and Co too low in energy beside many of their compounds, so one that has been made can seem unstable, most of all where that element is among its competing phases. In our tests, the formation energies of CoSb, Co₂P, Zr₂Co, HfCo₂, FeGe, FeSi and Cr₃Si lay about 0.1 to 0.2 eV per atom above measured ones, but those of Pt's alloys with Cr or Fe (CrPt₃, FePt, FePt₃ and Fe₃Pt) lay about as far below.", "r²SCAN can give a metal moments that are too large, or that the real one lacks, and can choose the wrong order."], "structure": {"cell": {"a": 2.806, "b": 3.44, "c": 5.619}, "sites": [["Fe", "2q", 0, 0, 0.2393], ["Ir", "1f", 0.5, 0.5, 0], ["Pd", "1h", 0.5, 0.5, 0.5]], "relaxed_in": "r²SCAN", "before_relaxation": {"source": "a calculated one from the Alexandria database", "space_group": "Pmmm", "cell": {"a": 2.7, "b": 3.691, "c": 5.456}, "sites": [["Fe", "2q", 0, 0, 0.2374], ["Ir", "1f", 0.5, 0.5, 0], ["Pd", "1h", 0.5, 0.5, 0.5]]}}, "values": {"formation_energy_eV_per_atom": -0.152, "energy_above_hull_meV_per_atom": 24, "cohesive_energy_eV_per_atom": 5.29, "band_gap_eV": 0.0, "states_at_fermi_level_per_eV_per_atom": 0.56, "unenhanced_sommerfeld_coefficient_mJ_per_K2_per_mol_of_atoms": 1.31, "density_g_per_cm3": 12.56, "volume_Å3_per_atom": 13.56, "magnetic_order": "antiferromagnetic", "kind_of_order_is_decided_in_this_method": true, "net_moment_μB_per_formula_unit": 0.0, "formation_energy_with_spin_orbit_eV_per_atom": -0.149, "band_gap_with_spin_orbit_eV": 0.0, "states_at_fermi_level_with_spin_orbit_per_eV_per_atom": 0.57, "dimensions_of_bonding": 3, "is_polar": false, "nearest_neighbours_Å": {"Fe–Ir": 2.6, "Fe–Pd": 2.66}, "neighbours": {"Fe": "4 Ir at 2.60 Å, 4 Pd at 2.66 Å and 4 Fe (1 at 2.69, 2 at 2.81 and 1 at 2.93 Å) [cuboctahedron]", "Ir": "8 Fe at 2.60 Å, 2 Ir at 2.81 Å and 2 Pd at 2.81 Å [cuboctahedron]", "Pd": "8 Fe at 2.66 Å, 2 Pd at 2.81 Å and 2 Ir at 2.81 Å [cuboctahedron]"}, "lowest_mixture_of_other_formulas": [{"formula": "FeIr", "space_group": "Pm-3m", "share_of_atoms": 0.375, "formation_energy_eV_per_atom": -0.2, "structure_is_by_analogy": true}, {"formula": "FePd2", "space_group": "I4/mmm", "share_of_atoms": 0.375, "formation_energy_eV_per_atom": -0.161, "structure_is_from": "Alexandria"}, {"formula": "Fe3Ir", "space_group": "P4/mmm", "share_of_atoms": 0.25, "formation_energy_eV_per_atom": -0.164, "structure_is_by_analogy": true}], "energy_above_that_mixture_meV_per_atom": 24}, "run_times": {"relaxation_and_ground_state": ["The learned potential PET-OMat, first guess at the structure, which DFT may not use (4 atoms): 17 s on 4 vCPUs (Intel Xeon).", "r²SCAN single point, 26 runs: from 7 s (4 atoms, 180 k-points, spin-polarised) to 35 s (8 atoms, 336 k-points, spin-polarised, light settings) on 4 vCPUs (Intel Xeon), summing to 9.8 min.", "r²SCAN single point (8 atoms, 810 k-points, spin-polarised): 16 s on 16 vCPUs (Intel Xeon).", "r²SCAN relaxation, 5 runs (spin-polarised): from 11 s (4 atoms, 700 k-points, 2 steps) to 46 s (4 atoms, 3,808 k-points, 6 steps) on 16 vCPUs (Intel Xeon), summing to 2.0 min.", "r²SCAN single point (8 atoms, 300 k-points, spin-polarised, light settings): 46 s on 4 vCPUs (Intel Xeon).", "r²SCAN single point with band energies (8 atoms, 810 k-points, bands at 332 k-points, spin-polarised): 23 s on 16 vCPUs (Intel Xeon).", "r²SCAN single point with density of states (8 atoms, 245 k-points, 1,960-point k-mesh for the density of states, spin-polarised): 22 s on 16 vCPUs (Intel Xeon).", "r²SCAN+SOC single point with density of states (8 atoms, 245 k-points, 1,960-point k-mesh for the density of states): 66 s on 16 vCPUs (Intel Xeon).", "Together these used 1.8 vCPU-hours."]}}